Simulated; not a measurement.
{"material": "amorphous SiO₂/largely crystalline HfO₂ with an oxide layer of 75% Lu and 25% Ti", "family": "dipole layers between amorphous silica and largely crystalline hafnia", "design": {"dopant": "Lu", "codopant": "Ti", "share": 25}, "added_cations_1e14_per_cm2": {"Lu": 5.44, "Ti": 1.81}, "method": "Learned potentials made this structure. NEP89 quenched the two films, and PET-MAD relaxed them, and then, with every mass set to 25 u, melted the middle of the stack at 5000 K, held it at 3200 K for 4.5 ps, cooled it to 1400 K in 9 ps and then to 100 K, and relaxed it. r²SCAN at 500 eV (PAW, Γ point, dipole correction) then relaxed it for up to 12 steps, towards 0.12 eV/Å. Atoms tagged 0 stayed where the potentials put them, and those tagged 2 moved as one body. The undoped stacks' and crystalline oxides' values were calculated beforehand in the DFT code, with the same PAW files. A threshold shift is the vacuum step of a blank, which is the same stack with a layer of HfO₂, less this stack's.", "check_against_measurements": "This method missed its check: for six elements, differences between mean shifts were 0.32 V off, where 0.25 was allowed and predicting no change gives 0.44. That supports a large change's direction, and not its size. The other quantities are unchecked. No measured shift was compared for Lu. Measured with Ti alone, in other stacks: about +0.25 V for 1 nm of its oxide (Maeng et al., Applied Physics Letters 96, 082905, 2010).", "limits": "There is no silicon channel, gate metal or fixed charge, and the layer was put at the interface by hand. The potentials have no explicit long-range electrostatics. PET-MAD's energies favour large dipoles more than r²SCAN's do, so it probably exaggerates differences between layers. The slab's free faces can set its gap. The melt's height is fixed by an assumed volume for each oxide, which the added thickness mostly repeats.", "note": "This is one small glass. Its step scatters from glass to glass by 0.6 to 1.2 V, depending on the layer, so only the mean of many is a prediction. A state's shares are as the DFT code divides it among the atoms, and another division would give other shares.", "zero_of_the_shifts": "The blank only adds HfO₂ to HfO₂, which should shift nothing, yet its vacuum step lies 0.26 ± 0.05 V from that of the stack with no layer, for an unknown cause. So the zero of these shifts is unsure by about that much, and those from the blank were mostly more negative than the measured ones. This layer's mean shift is negative from the blank and positive from the stack with no layer, so the calculation doesn't show which way it moves a threshold.", "threshold_shift_of_all_cells_V": {"mean": -0.221, "standard_error": 0.071, "cells": 128, "mean_from_the_stack_with_no_layer": 0.044}, "r2SCAN": {"vacuum_step_hafnia_less_silica_eV": -2.177, "slab_gap_eV": 2.991, "highest_filled_state_shares": {"O": 0.9, "Si": 0.04, "Hf": 0.0, "Lu": 0.06, "Ti": 0.0}, "lowest_empty_state_shares": {"O": 0.43, "Si": 0.0, "Hf": 0.57, "Lu": 0.0, "Ti": 0.0}, "threshold_shift_V": 0.826, "largest_force_left_eV_per_angstrom": 0.114, "dopants": {"Lu": {"effective_coordination_number": 4.41, "oxygen_bond_angstrom": 2.145, "share_of_its_oxygens_on_Si": 0.62, "share_of_its_oxygens_on_Hf": 0.33}, "Ti": {"effective_coordination_number": 4.24, "oxygen_bond_angstrom": 1.864, "share_of_its_oxygens_on_Si": 0.33, "share_of_its_oxygens_on_Hf": 0.44}}, "Si_O_Si_bridges": 39, "oxygens_on_one_Si": 18, "O_O_bonds": 0}, "structure_from_the_learned_potentials": {"cell_angstrom": [10.5, 10.5, 29.0], "elements": "O O O O Si O O Si O Si O Si O O O O O Si Si O O Si Si Si O Si O O O Si O O O Si Si O O O Si O Si O O Si O Si O O Si O O O O O Si O O O O O O Si O Si Si O O O Si O O Si O O Hf O O O O O Hf O Hf Hf O O O Hf Hf O Hf Hf O O Hf Hf O O O O O O O O O Hf O O Hf Hf O O O O O O O Hf O O O Hf Hf Hf O Hf Hf O O O Hf O O O Hf O O O Hf O Hf O Hf O Lu Lu O O O Lu O Lu O O Lu O O O Ti O O Lu O O Ti", "tags": "111010101100111010101010011111110101000001110000000000011001110011110001112212122212112122222111111122121221212212112121112111222212211221112122111111111111111111111", "positions_angstrom": [[2.582, 4.123, 14.112], [7.729, 8.168, 9.792], [8.264, 4.125, 11.446], [5.884, 2.443, 5.556], [4.952, 0.754, 16.774], [0.564, 1.267, 5.471], [6.344, 1.031, 15.901], [8.22, 1.629, 8.356], [8.81, 5.902, 9.289], [4.038, 5.427, 10.264], [4.979, 0.571, 7.322], [3.121, 4.092, 7.739], [6.759, 3.573, 16.534], [0.41, 9.457, 9.777], [4.482, 6.159, 16.095], [8.508, 2.124, 5.317], [9.11, 9.195, 11.747], [9.2, 8.319, 5.934], [1.434, 8.393, 9.114], [8.0, 7.351, 5.328], [5.433, 0.667, 10.018], [5.835, 0.018, 8.575], [7.983, 8.129, 11.412], [1.862, 1.843, 8.834], [3.276, 1.653, 5.688], [4.294, 8.044, 8.974], [8.308, 1.914, 9.91], [3.165, 5.064, 8.999], [1.038, 6.048, 12.916], [1.331, 5.112, 14.248], [1.238, 7.026, 10.078], [8.636, 6.665, 11.765], [7.012, 6.582, 7.605], [1.324, 5.936, 11.312], [3.934, 6.487, 6.226], [2.977, 8.866, 9.38], [9.583, 1.3, 7.553], [5.411, 6.386, 5.532], [4.66, 1.943, 6.506], [0.157, 7.94, 5.284], [6.974, 6.236, 6.003], [1.247, 8.891, 12.157], [3.118, 1.723, 9.862], [9.017, 5.411, 10.823], [1.915, 0.639, 7.742], [9.534, 1.0, 5.95], [1.792, 3.168, 7.871], [2.84, 7.321, 5.367], [8.152, 7.243, 8.565], [7.395, 0.229, 8.168], [2.162, 9.77, 5.481], [4.149, 7.168, 7.668], [7.429, 4.682, 5.685], [3.195, 5.057, 6.451], [1.643, 8.293, 5.864], [3.586, 10.492, 11.977], [4.546, 7.032, 10.261], [9.048, 9.944, 5.682], [7.467, 2.858, 7.598], [6.624, 8.398, 12.187], [4.619, 2.306, 12.003], [6.864, 2.455, 15.328], [4.41, 3.12, 7.595], [1.981, 0.748, 6.096], [4.168, 1.128, 10.948], [0.582, 2.05, 9.696], [5.554, 8.955, 8.716], [5.101, 9.788, 17.426], [7.337, 3.072, 5.99], [9.196, 7.953, 7.536], [1.437, 8.235, 7.461], [0.075, 9.76, 11.387], [0.073, 0.727, 11.968], [1.363, 2.383, 16.823], [2.266, 0.582, 23.288], [0.514, 6.98, 23.712], [3.704, 0.94, 15.758], [2.27, 9.828, 21.704], [7.059, 0.625, 18.979], [5.767, 9.836, 21.7], [9.265, 0.583, 23.286], [5.766, 7.309, 21.901], [9.376, 7.515, 19.286], [5.766, 0.586, 23.284], [0.454, 3.13, 20.03], [2.68, 4.404, 18.742], [5.766, 2.059, 21.894], [9.889, 2.828, 16.159], [7.517, 8.422, 22.184], [7.517, 4.54, 23.657], [5.766, 5.835, 23.289], [0.518, 3.168, 22.186], [4.018, 4.539, 23.66], [0.503, 0.572, 19.085], [5.862, 9.314, 19.217], [1.56, 0.371, 15.981], [4.873, 1.965, 17.846], [1.97, 0.951, 14.025], [3.624, 8.351, 13.877], [1.312, 6.254, 15.444], [0.516, 4.538, 23.657], [9.267, 7.304, 21.891], [5.598, 7.258, 18.49], [7.519, 6.982, 23.711], [8.119, 5.856, 19.272], [7.517, 3.172, 22.183], [2.266, 7.301, 21.898], [1.471, 9.176, 14.943], [4.015, 8.42, 22.188], [9.347, 4.223, 19.411], [7.517, 9.79, 23.659], [0.515, 9.788, 23.654], [5.698, 4.532, 18.768], [2.266, 2.051, 21.896], [3.022, 1.152, 19.462], [0.784, 8.266, 20.027], [4.014, 6.981, 23.716], [6.642, 2.666, 18.45], [9.268, 2.054, 21.896], [5.332, 4.597, 10.492], [5.833, 3.113, 14.249], [4.2, 5.691, 18.001], [4.016, 3.172, 22.186], [6.204, 6.126, 20.024], [8.736, 2.481, 17.953], [1.883, 2.553, 18.77], [2.266, 5.832, 23.289], [5.766, 4.587, 21.702], [4.016, 1.731, 23.712], [4.018, 9.789, 23.661], [9.191, 0.437, 18.305], [7.515, 1.733, 23.709], [9.264, 9.832, 21.701], [0.007, 4.267, 14.784], [2.197, 9.854, 19.417], [9.267, 4.581, 21.7], [0.516, 1.729, 23.715], [10.021, 0.708, 16.424], [2.076, 6.232, 19.905], [8.261, 6.098, 15.556], [9.266, 5.834, 23.283], [7.337, 8.092, 20.144], [0.517, 8.417, 22.183], [2.269, 4.58, 21.704], [9.832, 2.452, 11.144], [3.599, 2.33, 13.942], [2.91, 5.489, 11.446], [4.091, 6.102, 20.178], [4.022, 8.962, 20.014], [4.92, 7.39, 12.513], [2.606, 6.972, 18.117], [6.25, 3.828, 12.126], [2.253, 9.599, 17.401], [9.93, 4.497, 17.374], [2.726, 7.792, 16.01], [10.117, 7.155, 17.467], [0.111, 4.871, 10.915], [5.798, 5.637, 13.229], [2.392, 9.674, 13.285], [7.615, 3.32, 20.108], [8.738, 9.092, 18.278], [6.305, 5.393, 15.263], [8.386, 2.43, 14.839], [0.142, 5.782, 19.768], [9.922, 5.975, 16.191]]}, "structure_after_r2SCAN": {"cell_angstrom": [10.5, 10.5, 29.0], "elements": "O O O O Si O O Si O Si O Si O O O O O Si Si O O Si Si Si O Si O O O Si O O O Si Si O O O Si O Si O O Si O Si O O Si O O O O O Si O O O O O O Si O Si Si O O O Si O O Si O O Hf O O O O O Hf O Hf Hf O O O Hf Hf O Hf Hf O O Hf Hf O O O O O O O O O Hf O O Hf Hf O O O O O O O Hf O O O Hf Hf Hf O Hf Hf O O O Hf O O O Hf O O O Hf O Hf O Hf O Lu Lu O O O Lu O Lu O O Lu O O O Ti O O Lu O O Ti", "tags": "111010101100111010101010011111110101000001110000000000011001110011110001112212122212112122222111111122121221212212112121112111222212211221112122111111111111111111111", "positions_angstrom": [[2.892, 4.416, 14.058], [7.756, 8.175, 9.8], [8.387, 4.24, 11.442], [5.884, 2.443, 5.556], [5.346, 1.114, 16.706], [0.564, 1.267, 5.471], [6.72, 1.311, 15.798], [8.22, 1.629, 8.356], [8.867, 5.932, 9.284], [4.103, 5.451, 10.198], [4.979, 0.571, 7.322], [3.121, 4.092, 7.739], [7.184, 3.876, 16.365], [0.502, 9.542, 9.784], [4.913, 6.456, 15.976], [8.508, 2.124, 5.317], [9.188, 9.338, 11.689], [9.2, 8.319, 5.934], [1.496, 8.472, 9.089], [8.0, 7.351, 5.328], [5.472, 0.711, 9.994], [5.835, 0.018, 8.575], [8.101, 8.216, 11.397], [1.862, 1.843, 8.834], [3.276, 1.653, 5.688], [4.32, 8.073, 8.942], [8.328, 1.944, 9.916], [3.168, 5.079, 8.984], [1.229, 6.264, 12.851], [1.627, 5.38, 14.173], [1.353, 7.111, 10.056], [8.833, 6.787, 11.755], [7.012, 6.582, 7.605], [1.457, 6.019, 11.261], [3.934, 6.487, 6.226], [3.04, 8.954, 9.327], [9.583, 1.3, 7.553], [5.411, 6.386, 5.532], [4.66, 1.943, 6.506], [0.157, 7.94, 5.284], [6.974, 6.236, 6.003], [1.333, 8.996, 12.19], [3.13, 1.772, 9.858], [9.154, 5.513, 10.816], [1.915, 0.639, 7.742], [9.534, 1.0, 5.95], [1.792, 3.168, 7.871], [2.84, 7.321, 5.367], [8.152, 7.243, 8.565], [7.395, 0.229, 8.168], [2.162, 9.77, 5.481], [4.149, 7.168, 7.668], [7.429, 4.682, 5.685], [3.195, 5.057, 6.451], [1.643, 8.293, 5.864], [3.684, 10.512, 11.878], [4.567, 7.069, 10.233], [9.048, 9.944, 5.682], [7.467, 2.858, 7.598], [6.764, 8.487, 12.216], [4.714, 2.38, 11.949], [7.248, 2.712, 15.188], [4.41, 3.12, 7.595], [1.981, 0.748, 6.096], [4.222, 1.201, 10.908], [0.582, 2.038, 9.697], [5.601, 8.952, 8.713], [5.486, 10.168, 17.387], [7.337, 3.072, 5.99], [9.196, 7.953, 7.536], [1.437, 8.235, 7.461], [0.18, 9.858, 11.389], [0.213, 0.814, 12.017], [1.728, 2.732, 16.712], [2.765, 1.006, 23.191], [1.013, 7.405, 23.615], [4.051, 1.288, 15.747], [2.768, 10.253, 21.606], [7.502, 1.003, 18.895], [6.266, 10.26, 21.603], [9.764, 1.007, 23.189], [6.266, 7.733, 21.804], [9.866, 7.902, 19.177], [6.265, 1.01, 23.187], [0.931, 3.526, 19.93], [3.171, 4.753, 18.637], [6.265, 2.483, 21.797], [10.242, 3.145, 16.065], [8.016, 8.847, 22.087], [8.016, 4.964, 23.56], [6.265, 6.259, 23.192], [1.017, 3.592, 22.089], [4.516, 4.964, 23.563], [0.962, 0.948, 18.991], [6.34, 9.686, 19.113], [1.907, 0.671, 15.94], [5.331, 2.36, 17.743], [2.292, 1.181, 13.973], [3.776, 8.531, 13.844], [1.659, 6.525, 15.355], [1.015, 4.962, 23.56], [9.766, 7.728, 21.794], [6.073, 7.639, 18.392], [8.018, 7.407, 23.614], [8.608, 6.255, 19.179], [8.016, 3.597, 22.086], [2.765, 7.725, 21.801], [1.688, 9.456, 14.959], [4.514, 8.845, 22.091], [9.822, 4.622, 19.311], [8.016, 10.214, 23.562], [1.014, 10.212, 23.557], [6.202, 4.917, 18.664], [2.765, 2.475, 21.799], [3.475, 1.549, 19.328], [1.274, 8.661, 19.931], [4.513, 7.405, 23.619], [7.098, 3.059, 18.342], [9.766, 2.478, 21.799], [5.426, 4.638, 10.316], [6.159, 3.308, 14.13], [4.676, 6.04, 17.896], [4.515, 3.596, 22.088], [6.693, 6.53, 19.919], [9.153, 2.837, 17.859], [2.322, 2.934, 18.639], [2.765, 6.256, 23.192], [6.265, 5.011, 21.605], [4.515, 2.155, 23.615], [4.517, 10.214, 23.564], [9.624, 0.812, 18.26], [8.014, 2.157, 23.612], [9.763, 10.256, 21.604], [0.31, 4.556, 14.697], [2.676, 10.247, 19.323], [9.766, 5.005, 21.603], [1.015, 2.154, 23.618], [10.392, 1.04, 16.369], [2.567, 6.619, 19.823], [8.609, 6.394, 15.441], [9.765, 6.258, 23.186], [7.826, 8.479, 20.057], [1.016, 8.842, 22.086], [2.768, 5.004, 21.608], [9.863, 2.5, 11.158], [3.879, 2.595, 13.933], [3.006, 5.47, 11.402], [4.584, 6.457, 20.075], [4.502, 9.348, 19.936], [5.01, 7.539, 12.425], [3.082, 7.313, 18.031], [6.364, 3.939, 11.972], [2.668, 9.924, 17.329], [10.323, 4.853, 17.269], [3.027, 8.089, 15.941], [10.533, 7.518, 17.342], [0.234, 4.961, 10.912], [5.936, 5.776, 13.06], [2.523, 9.842, 13.238], [8.102, 3.712, 20.013], [9.182, 9.473, 18.195], [6.666, 5.651, 15.055], [8.771, 2.674, 14.71], [0.638, 6.166, 19.663], [10.264, 6.318, 16.087]]}, "run_times": ["melt and quench of 2 cells with the learned potential PET-MAD, 64 runs (165 atoms): 2,186 to 5,502 s each on 4 vCPUs (AMD EPYC, Intel Xeon).", "r²SCAN relaxation, 128 runs (165 atoms): 105 to 862 s each on 16 vCPUs (AMD EPYC, Intel Xeon).", "HSE06 single point, 4 runs (165 atoms): 472 to 562 s each on 16 vCPUs (AMD EPYC)."]}